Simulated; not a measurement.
{"formula": "C6H3KN2O4", "space_group": "Cc", "property": "Pockels effect", "method": {"name": "r²SCAN perturbation theory for χ⁽²⁾, the Raman tensors and the Born charges, and r²SCAN+rVV10 finite displacements for the vibrations at Γ, in a clamped cell at 0 K and at low optical frequency", "program": "The DFT code, with our own scripts for combining those by Veithen, Gonze and Ghosez's formula", "known_error": "The error of these figures isn't known, since our tests against measurement counted no such run."}, "notes": ["The groups that contain hydrogen are held in one orientation here. In a real crystal such groups often turn or are disordered, which can average their share of the effect away.", "The remaining notes are on the crystal's structure and ground state.", "The gap in r²SCAN+rVV10 is typically 20 to 30% too narrow, by our tests."], "caution": "Some of these results are doubtful; see the notes after them.", "values": {"largest_r_pm_per_V": null, "largest_n3r_pm_per_V": null, "largest_n3r_over_the_permittivity_along_the_field_pm_per_V": null}, "structure": {"cell": {"a": 4.207, "b": 12.348, "c": 13.736, "beta": 91.99}, "sites": [["K", "4a", 0, -0.0004, 0], ["C", "4a", -0.0008, 0.4406, 0.7489], ["C", "4a", 0.0984, 0.2716, 0.1069], ["C", "4a", 0.1803, 0.2838, 0.8161], ["C", "4a", 0.3156, 0.216, 0.1814], ["C", "4a", 0.3964, 0.2276, 0.8904], ["C", "4a", 0.4977, 0.2753, 0.2488], ["O", "4a", 0.0656, 0.2064, 0.4429], ["O", "4a", 0.0902, 0.3714, 0.1021], ["O", "4a", 0.4045, 0.128, 0.8956], ["O", "4a", 0.4308, 0.2942, 0.5544], ["N", "4a", 0.1784, 0.3919, 0.8177], ["N", "4a", 0.3193, 0.1078, 0.1801], ["H", "4a", -0.0001, 0.4718, 0.2488], ["H", "4a", 0.244, 0.2497, 0.4975], ["H", "4a", 0.4973, 0.363, 0.2487]], "relaxed_in": "r²SCAN+rVV10", "starting_structure": "a measured one from the Crystallography Open Database"}, "ground_state": {"method": "r²SCAN+rVV10", "program": "dft", "energy_above_hull_meV_per_atom": 185, "magnetic_order": "none"}, "notes_on_the_results": {"notes": ["This run failed a check, so its figures are only in these notes, as calculated, and aren't given as values. The polar vibrations' springs are so weak, above all that of the one at 24 cm⁻¹, that an error of 0.06 eV/Å² in the force constants could change the result by more than a quarter. That vibration's kinetic energy is 56% K, 28% O and 13% C. Most of the result comes from the ions, and a proton lies in a short hydrogen bond. Harmonic vibrations describe such a bond poorly, since they leave out the proton's zero-point motion and tunnelling.", "The electrons' response keeps r²SCAN's own gap, which is about 2.7 eV on its k-mesh, though a mesh can miss the band edges. The cell is clamped, as above its acoustic resonances, so the part that a piezoelectric strain adds is left out.", "r in pm/V, with its electrons' and its ions' parts in brackets, and x along a, y along b and z normal to both: r₁₁ = −4.08 (−0.04, −4.04), r₅₁ = −3.56 (+0.02, −3.58), r₁₃ = −3.51 (+0.01, −3.51), r₅₃ = −3.19 (+0.01, −3.19), r₃₃ = −2.74 (−0.04, −2.70), r₃₁ = −2.71 (0.00, −2.71), and the other independent entries are smaller.", "The largest coefficient for any polarisation of the light and direction of the field is 9.45 pm/V, for light polarised at θ = 50° from z and φ = 0° from x, and a field at θ = 48° from z and φ = 0° from x. The clamped permittivity along that field is 57.8.", "Of that coefficient, taken as positive, the electrons give +0.01 pm/V and the ions +9.44. The ions' largest parts come from the vibrations at 75 cm⁻¹ (+2.02 pm/V, with its kinetic energy 32% on K, 26% on C, 25% on O and 14% on N), 59 cm⁻¹ (+1.83 pm/V, with 47% on K, 27% on O and 13% on C) and 70 cm⁻¹ (+1.50 pm/V, with 36% on K, 27% on C, 20% on O and 14% on N). With the force constants stiffer by an assumed error of 0.06 eV/Å², the largest r would be about 7.68 pm/V. With them as much softer, it could change far more.", "The electrons' refractive index n at low frequency is 1.422 for light polarised at θ = 49° from z and φ = 180° from x; 1.670 along b; 1.773 at θ = 41° from z and φ = 0° from x (x lies along a, and z is normal to a and b). A field E changes the refractive index n by −n³rE/2.", "The product n³r reaches 52.1 pm/V, for about the same light and field as r.", "The ratio of n³r to the clamped permittivity along the field reaches 2.07 pm/V, for light polarised at θ = 44° from z and φ = 0° from x, and a field at θ = 27° from z and φ = 180° from x. There n is 1.772, the clamped permittivity is 6.47, and r is 2.41 pm/V, of which the electrons give +0.01 pm/V and the ions +2.40. The ions' largest parts come from the vibrations at 24 cm⁻¹ (+0.56 pm/V, with its kinetic energy 56% on K, 28% on O and 13% on C) and 354 cm⁻¹ (+0.35 pm/V, with 32% on C, 29% on H, 20% on N and 16% on O). With the force constants stiffer by an assumed error of 0.06 eV/Å², the r in the largest n³r over the permittivity would be about 1.85 pm/V. With them as much softer, it could change far more.", "A proton lies in a short hydrogen bond, which harmonic vibrations describe poorly, so the ions' part is rough."]}, "run_times": {"this_property": ["r²SCAN DFPT Raman tensors and χ⁽²⁾ with their ground state (32 atoms, 24 k-points, further k-points of its own for the field's response): 85 s on 16 vCPUs (Intel Xeon).", "r²SCAN+rVV10 finite-difference Γ-point phonons with their ground state (32 atoms, 48 k-points): 8.1 min on 16 vCPUs (AMD EPYC).", "r²SCAN DFPT permittivity and Born charges with their ground state (32 atoms, 48 k-points, further k-points of its own for the field's response): 21 s on 16 vCPUs (AMD EPYC).", "Together these used 2.6 vCPU-hours."]}}